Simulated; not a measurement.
{"material": "amorphous Ti₀.₇Ge₀.₃O₂ on InGaP₂", "family": "amorphous insulators on silicon, germanium and other cubic channels", "design": {"channel": "InGaP2", "host": "Ti", "guest": "Ge", "share": 0.3, "nitrogen": 0}, "what": "one periodic stack of amorphous Ti₀.₇Ge₀.₃O₂ and InGaP₂(001), with two interfaces", "formula": "Ga24In24Ti32Ge14O104P40", "method": "A stack is periodic, with two abrupt interfaces on InGaP₂(001), and has no native oxide, interlayer, hydrogen or fixed charge. Both of the channel's faces end in Ga and In. The insulator has just enough extra anions to take the electrons of the faces' cut bonds. The channel is an unstrained, ordered cell of eight atoms, and not a random alloy. The insulator was melted and quenched between the faces by the learned potential PET-MAD, with every mass set to 25 u, under restraints that keep the channel whole, its back bonds free of anions, the anions apart and the film unpolarised. Then r²SCAN relaxed it for up to about eight steps at one k-point, with the channel's inner planes held, and lined up the two sides by the potentials at their atoms. The insulator's edges are medians over 6 cells of the glass alone, which PET-MAD quenched and r²SCAN relaxed. They are from PBE0 with 1/ε∞ of exact exchange, in one snapshot of PET-MAD's zero-point and 300 K vibrations. The channel's edges are HSE06's at r²SCAN's lattice, with the valence edge raised as spin–orbit coupling raises r²SCAN's. The code is our DFT code, but for the channel's lattice and spin–orbit shift and the glass's ε∞, which are VASP's.", "check_against_measurements": {"summary": "This method failed its check, against internal photoemission from one group on 12 channels and photoemission from seven groups on silicon. Between channels, a change in the insulator's conduction edge over the channel's valence edge was 0.68 eV off (root mean square), where 0.5 was allowed and predicting no change gives 0.70. A change of insulator was 0.69 eV off for electrons, against 0.64, and 0.87 for holes, against 0.92. Without silica, both were about twice as far off as predicting no change. Against internal photoemission, the conduction edges of insulators other than silica lay 0.5 eV too low on silicon, on average, and 0.5 eV too high on germanium. Barriers for holes were 0.7 eV too high on average, and Al₂O₃'s and HfO₂'s on silicon 0.9 to 2.3 eV too high. Nine of the alloy channels weren't compared, SiGe among them. The channel's gap, which the barrier for electrons subtracts, is unchecked, as are the density, the permittivity and the bonds.", "properties": {}}, "caveats": ["The potential feels no long-range field, and it sets where the ions near the interface end up, and so the interface's dipole. Melting eight pairs again in r²SCAN moved their mean barriers by up to 0.7 eV, and the standard errors leave that out.", "A stack has a gap if r²SCAN gives it over 0.3 eV at its one k-point. The others are averaged in, and the mean is unsound if they are the majority.", "By our own rule, a cell is partly crystallised if its cations' strongest Bragg peak is over half a perfect crystal's. Glassy ones have 0.15 to 0.4 of it, and some lie between.", "The hybrid's gaps of these glasses can miss those of real films by about 2 eV either way. Silica's is 9.9 eV against a measured 8.9 (Afanas'ev and Stesmans, 2000)."], "this_stack": {"electron_barrier_ev": 1.03, "hole_barrier_ev": 2.783, "r2scan_gap_at_one_k_point_ev": 1.918}, "mean_of_all_stacks": {"electron_barrier_ev": 1.131, "hole_barrier_ev": 2.682, "percent_with_a_gap": 70.0}, "partly_crystallised": false, "strongest_bragg_peak_of_the_cations": 0.231, "mean_atom_of_the_channel_faces": {"bonds_to_insulator_anions": 2.125, "bonds_to_insulator_cations": 0.25, "bonds_along_the_face": 0.0, "share_with_under_four_bonds": 0.0}, "largest_force_left_ev_angstrom": 0.096, "quench_ps": 14.4, "structure_from_learned_potential": {"lattice_angstrom": [[11.355, 0.0, 0.0], [0.0, 11.355, 0.0], [0.0, 0.0, 34.049]], "sites_fractional": [["Ga", 0.0117, 0.9843, 0.4134], ["In", 0.207, 0.2126, 0.4255], ["Ga", 0.9916, 0.5188, 0.4125], ["In", 0.2382, 0.727, 0.4314], ["Ga", 0.5252, 0.0224, 0.4087], ["In", 0.7537, 0.2551, 0.4148], ["Ga", 0.5006, 0.4923, 0.414], ["In", 0.7776, 0.7777, 0.4131], ["P", 0.1126, 0.3728, 0.3801], ["P", 0.3767, 0.1345, 0.3784], ["P", 0.1316, 0.8621, 0.3749], ["P", 0.384, 0.6323, 0.38], ["P", 0.615, 0.3702, 0.3723], ["P", 0.8947, 0.127, 0.3771], ["P", 0.6276, 0.8807, 0.3713], ["P", 0.8854, 0.636, 0.3685], ["Ga", 0.0029, 0.2549, 0.3343], ["In", 0.2537, 0.0006, 0.3344], ["Ga", 0.0084, 0.7568, 0.3316], ["In", 0.2515, 0.5005, 0.3369], ["Ga", 0.4952, 0.2494, 0.3334], ["In", 0.7609, 0.0096, 0.3319], ["Ga", 0.4994, 0.7514, 0.3347], ["In", 0.7493, 0.5006, 0.3326], ["P", 0.1144, 0.125, 0.2918], ["P", 0.3856, 0.375, 0.2918], ["P", 0.1144, 0.625, 0.2918], ["P", 0.3856, 0.875, 0.2918], ["P", 0.6144, 0.125, 0.2918], ["P", 0.8856, 0.375, 0.2918], ["P", 0.6144, 0.625, 0.2918], ["P", 0.8856, 0.875, 0.2918], ["Ga", 0.0, 0.0, 0.2501], ["In", 0.25, 0.25, 0.2501], ["Ga", 0.0, 0.5, 0.2501], ["In", 0.25, 0.75, 0.2501], ["Ga", 0.5, 0.0, 0.2501], ["In", 0.75, 0.25, 0.2501], ["Ga", 0.5, 0.5, 0.2501], ["In", 0.75, 0.75, 0.2501], ["P", 0.1144, 0.375, 0.2084], ["P", 0.3856, 0.125, 0.2084], ["P", 0.1144, 0.875, 0.2084], ["P", 0.3856, 0.625, 0.2084], ["P", 0.6144, 0.375, 0.2084], ["P", 0.8856, 0.125, 0.2084], ["P", 0.6144, 0.875, 0.2084], ["P", 0.8856, 0.625, 0.2084], ["Ga", 0.0, 0.25, 0.1667], ["In", 0.25, 0.0, 0.1667], ["Ga", 0.0, 0.75, 0.1667], ["In", 0.25, 0.5, 0.1667], ["Ga", 0.5, 0.25, 0.1667], ["In", 0.75, 0.0, 0.1667], ["Ga", 0.5, 0.75, 0.1667], ["In", 0.75, 0.5, 0.1667], ["P", 0.1144, 0.125, 0.1251], ["P", 0.3856, 0.375, 0.1251], ["P", 0.1144, 0.625, 0.1251], ["P", 0.3856, 0.875, 0.1251], ["P", 0.6144, 0.125, 0.1251], ["P", 0.8856, 0.375, 0.1251], ["P", 0.6144, 0.625, 0.1251], ["P", 0.8856, 0.875, 0.1251], ["Ga", 0.9952, 0.0001, 0.0818], ["In", 0.2499, 0.252, 0.0829], ["Ga", 0.9973, 0.5003, 0.086], ["In", 0.2508, 0.7504, 0.0838], ["Ga", 0.5024, 0.0007, 0.0848], ["In", 0.7527, 0.2449, 0.0806], ["Ga", 0.5027, 0.4918, 0.0833], ["In", 0.7535, 0.7502, 0.0832], ["P", 0.1027, 0.3747, 0.0454], ["P", 0.388, 0.1209, 0.0423], ["P", 0.1105, 0.8685, 0.0401], ["P", 0.3899, 0.6226, 0.0444], ["P", 0.6077, 0.3604, 0.0376], ["P", 0.8773, 0.1095, 0.0359], ["P", 0.6233, 0.8856, 0.0446], ["P", 0.8929, 0.6216, 0.0426], ["Ga", 0.9958, 0.2479, 0.0017], ["In", 0.2428, 0.004, 0.0041], ["Ga", 0.0206, 0.7241, 0.9979], ["In", 0.2343, 0.5105, 0.0094], ["Ga", 0.5174, 0.1957, 0.9943], ["In", 0.7418, 0.977, 0.9872], ["Ga", 0.5063, 0.7588, 0.0086], ["In", 0.7266, 0.5202, 0.0073], ["O", 0.055, 0.3287, 0.8344], ["O", 0.2981, 0.5215, 0.9078], ["Ti", 0.6173, 0.0014, 0.9092], ["O", 0.7993, 0.0342, 0.9299], ["Ti", 0.9488, 0.7569, 0.9047], ["O", 0.7566, 0.8683, 0.5554], ["O", 0.5385, 0.0334, 0.51], ["O", 0.9514, 0.8864, 0.8755], ["O", 0.2119, 0.8471, 0.6804], ["O", 0.2793, 0.4071, 0.8184], ["O", 0.0389, 0.0892, 0.9081], ["O", 0.2624, 0.4875, 0.6154], ["Ti", 0.0836, 0.1402, 0.7393], ["O", 0.2935, 0.3541, 0.6915], ["O", 0.998, 0.8987, 0.6803], ["O", 0.663, 0.2323, 0.6347], ["O", 0.4588, 0.3499, 0.6111], ["O", 0.9071, 0.4187, 0.7215], ["Ti", 0.439, 0.6579, 0.5238], ["O", 0.4746, 0.385, 0.8885], ["Ti", 0.0181, 0.5972, 0.7372], ["O", 0.4702, 0.5999, 0.6763], ["Ti", 0.3111, 0.8253, 0.5755], ["O", 0.6283, 0.7402, 0.6252], ["O", 0.0621, 0.6463, 0.8929], ["O", 0.7277, 0.5542, 0.6771], ["Ti", 0.8216, 0.3218, 0.5188], ["Ge", 0.8447, 0.3032, 0.7493], ["O", 0.5176, 0.3715, 0.697], ["O", 0.8593, 0.3986, 0.8835], ["Ti", 0.4528, 0.5906, 0.8885], ["Ti", 0.895, 0.9443, 0.5604], ["O", 0.7816, 0.4753, 0.5158], ["O", 0.7045, 0.2721, 0.7321], ["O", 0.9732, 0.3007, 0.5048], ["O", 0.1326, 0.8337, 0.4691], ["O", 0.7958, 0.7083, 0.8896], ["Ge", 0.1803, 0.2903, 0.6656], ["O", 0.6174, 0.5524, 0.4461], ["Ge", 0.1057, 0.8659, 0.7175], ["O", 0.5473, 0.5713, 0.9309], ["O", 0.4462, 0.8584, 0.5423], ["O", 0.1279, 0.1155, 0.531], ["Ge", 0.5688, 0.2816, 0.9108], ["O", 0.1405, 0.6304, 0.9739], ["Ti", 0.1035, 0.878, 0.6401], ["O", 0.4679, 0.9495, 0.9034], ["O", 0.8301, 0.6566, 0.5853], ["Ti", 0.6134, 0.6662, 0.6729], ["O", 0.4871, 0.2612, 0.4974], ["O", 0.1183, 0.9861, 0.7492], ["O", 0.8724, 0.6361, 0.7539], ["Ti", 0.1422, 0.9815, 0.5012], ["Ge", 0.8661, 0.4907, 0.677], ["O", 0.2053, 0.8868, 0.5445], ["Ti", 0.4157, 0.4622, 0.799], ["O", 0.017, 0.5321, 0.5974], ["O", 0.9251, 0.3433, 0.9651], ["O", 0.8271, 0.6852, 0.4657], ["Ti", 0.715, 0.6584, 0.7602], ["Ti", 0.1431, 0.5611, 0.6406], ["O", 0.2181, 0.2963, 0.4793], ["O", 0.5994, 0.0798, 0.9685], ["O", 0.9353, 0.7835, 0.9569], ["Ti", 0.3473, 0.8723, 0.9284], ["O", 0.099, 0.0735, 0.4484], ["O", 0.1854, 0.0067, 0.622], ["O", 0.6983, 0.9329, 0.8653], ["O", 0.6037, 0.1511, 0.8876], ["O", 0.2802, 0.3448, 0.5444], ["O", 0.0662, 0.6341, 0.4444], ["Ge", 0.5935, 0.3747, 0.742], ["O", 0.635, 0.6727, 0.99], ["O", 0.7032, 0.7362, 0.8076], ["Ti", 0.1969, 0.6628, 0.9204], ["O", 0.2953, 0.3858, 0.973], ["Ti", 0.7352, 0.1701, 0.5897], ["Ti", 0.4192, 0.9107, 0.4872], ["Ge", 0.8232, 0.4019, 0.9325], ["Ge", 0.3146, 0.3573, 0.5934], ["Ge", 0.6942, 0.7821, 0.8556], ["O", 0.1231, 0.1587, 0.9819], ["O", 0.7247, 0.279, 0.4736], ["O", 0.3893, 0.4033, 0.4391], ["Ge", 0.6087, 0.1691, 0.4904], ["O", 0.4594, 0.2581, 0.948], ["O", 0.3409, 0.6717, 0.5661], ["O", 0.087, 0.738, 0.7449], ["O", 0.3969, 0.9311, 0.6088], ["O", 0.2981, 0.0053, 0.4824], ["O", 0.2705, 0.0277, 0.9433], ["O", 0.3558, 0.7246, 0.9017], ["Ge", 0.325, 0.0774, 0.6198], ["O", 0.9158, 0.8742, 0.4386], ["O", 0.6242, 0.1165, 0.4396], ["O", 0.8586, 0.447, 0.4354], ["O", 0.2159, 0.5786, 0.6881], ["O", 0.0726, 0.3103, 0.5767], ["O", 0.8311, 0.3508, 0.7977], ["O", 0.1838, 0.8196, 0.9281], ["Ge", 0.1631, 0.1364, 0.9318], ["Ti", 0.6674, 0.6843, 0.9335], ["O", 0.4689, 0.5648, 0.8355], ["Ti", 0.8999, 0.0354, 0.8892], ["O", 0.8556, 0.3887, 0.64], ["O", 0.6261, 0.0473, 0.5906], ["O", 0.8699, 0.1517, 0.8533], ["Ti", 0.1204, 0.2701, 0.5266], ["O", 0.8656, 0.079, 0.5885], ["O", 0.3677, 0.7445, 0.4816], ["Ti", 0.9855, 0.6872, 0.5791], ["O", 0.1346, 0.7181, 0.6168], ["O", 0.0917, 0.4919, 0.7696], ["O", 0.9776, 0.9308, 0.5139], ["O", 0.6461, 0.5139, 0.7571], ["O", 0.1169, 0.17, 0.6883], ["Ti", 0.9016, 0.3034, 0.8427], ["O", 0.5071, 0.3378, 0.7824], ["O", 0.9776, 0.8535, 0.5955], ["O", 0.6493, 0.7399, 0.7201], ["O", 0.0013, 0.6948, 0.5272], ["O", 0.4248, 0.1345, 0.6559], ["O", 0.3877, 0.1242, 0.5738], ["O", 0.4839, 0.9018, 0.4407], ["O", 0.2461, 0.2364, 0.6212], ["O", 0.1652, 0.2463, 0.7672], ["O", 0.7887, 0.5464, 0.9489], ["O", 0.419, 0.5091, 0.5102], ["O", 0.689, 0.3274, 0.9392], ["Ti", 0.3722, 0.366, 0.4906], ["Ti", 0.7611, 0.5372, 0.4671], ["O", 0.701, 0.1931, 0.5352], ["O", 0.9845, 0.5928, 0.68], ["O", 0.9304, 0.177, 0.7475], ["Ge", 0.1469, 0.3727, 0.7964], ["Ti", 0.4977, 0.0103, 0.565], ["O", 0.6615, 0.8486, 0.9434], ["Ti", 0.5187, 0.2666, 0.6521], ["Ti", 0.693, 0.7323, 0.576], ["Ge", 0.9628, 0.3824, 0.6026], ["O", 0.5792, 0.7185, 0.8828], ["O", 0.0766, 0.3938, 0.6506], ["O", 0.5946, 0.667, 0.54], ["O", 0.3784, 0.5263, 0.7513], ["Ti", 0.3322, 0.364, 0.9241], ["O", 0.3945, 0.8387, 0.9779], ["O", 0.2268, 0.2531, 0.9072], ["Ti", 0.3578, 0.5053, 0.6995], ["Ti", 0.9899, 0.761, 0.477], ["O", 0.8408, 0.3157, 0.5739]]}, "structure_after_r2scan": {"lattice_angstrom": [[11.355, 0.0, 0.0], [0.0, 11.355, 0.0], [0.0, 0.0, 34.049]], "sites_fractional": [["Ga", 0.0078, 0.9831, 0.4117], ["In", 0.2049, 0.2127, 0.4248], ["Ga", 0.9899, 0.5199, 0.4138], ["In", 0.2314, 0.7218, 0.4312], ["Ga", 0.5183, 0.0181, 0.4084], ["In", 0.7474, 0.2486, 0.4142], ["Ga", 0.4974, 0.4956, 0.4135], ["In", 0.7762, 0.7779, 0.4135], ["P", 0.1097, 0.3731, 0.3803], ["P", 0.373, 0.1338, 0.3781], ["P", 0.1296, 0.8591, 0.3746], ["P", 0.3818, 0.6349, 0.3796], ["P", 0.6114, 0.3697, 0.373], ["P", 0.8927, 0.1273, 0.3761], ["P", 0.6249, 0.8786, 0.3716], ["P", 0.8839, 0.636, 0.369], ["Ga", 0.0025, 0.2551, 0.3339], ["In", 0.2512, 0.9985, 0.3343], ["Ga", 0.0065, 0.7551, 0.3314], ["In", 0.2507, 0.4998, 0.3372], ["Ga", 0.4936, 0.2479, 0.3333], ["In", 0.7586, 0.0073, 0.332], ["Ga", 0.4984, 0.7506, 0.3342], ["In", 0.7482, 0.4993, 0.3332], ["P", 0.1144, 0.125, 0.2918], ["P", 0.3856, 0.375, 0.2918], ["P", 0.1144, 0.625, 0.2918], ["P", 0.3856, 0.875, 0.2918], ["P", 0.6144, 0.125, 0.2918], ["P", 0.8856, 0.375, 0.2918], ["P", 0.6144, 0.625, 0.2918], ["P", 0.8856, 0.875, 0.2918], ["Ga", 0.0, 0.0, 0.2501], ["In", 0.25, 0.25, 0.2501], ["Ga", 0.0, 0.5, 0.2501], ["In", 0.25, 0.75, 0.2501], ["Ga", 0.5, 0.0, 0.2501], ["In", 0.75, 0.25, 0.2501], ["Ga", 0.5, 0.5, 0.2501], ["In", 0.75, 0.75, 0.2501], ["P", 0.1144, 0.375, 0.2084], ["P", 0.3856, 0.125, 0.2084], ["P", 0.1144, 0.875, 0.2084], ["P", 0.3856, 0.625, 0.2084], ["P", 0.6144, 0.375, 0.2084], ["P", 0.8856, 0.125, 0.2084], ["P", 0.6144, 0.875, 0.2084], ["P", 0.8856, 0.625, 0.2084], ["Ga", 0.0, 0.25, 0.1667], ["In", 0.25, 0.0, 0.1667], ["Ga", 0.0, 0.75, 0.1667], ["In", 0.25, 0.5, 0.1667], ["Ga", 0.5, 0.25, 0.1667], ["In", 0.75, 0.0, 0.1667], ["Ga", 0.5, 0.75, 0.1667], ["In", 0.75, 0.5, 0.1667], ["P", 0.1144, 0.125, 0.1251], ["P", 0.3856, 0.375, 0.1251], ["P", 0.1144, 0.625, 0.1251], ["P", 0.3856, 0.875, 0.1251], ["P", 0.6144, 0.125, 0.1251], ["P", 0.8856, 0.375, 0.1251], ["P", 0.6144, 0.625, 0.1251], ["P", 0.8856, 0.875, 0.1251], ["Ga", 0.9953, 0.0003, 0.0819], ["In", 0.2506, 0.2513, 0.083], ["Ga", 0.9968, 0.501, 0.086], ["In", 0.2498, 0.7518, 0.0838], ["Ga", 0.5013, 0.0018, 0.0846], ["In", 0.7515, 0.246, 0.0806], ["Ga", 0.5025, 0.492, 0.0831], ["In", 0.753, 0.7504, 0.0834], ["P", 0.1028, 0.3748, 0.0458], ["P", 0.3884, 0.1223, 0.0412], ["P", 0.1101, 0.8699, 0.0396], ["P", 0.3889, 0.6237, 0.0442], ["P", 0.607, 0.3614, 0.0368], ["P", 0.8769, 0.1102, 0.0362], ["P", 0.6223, 0.8862, 0.0445], ["P", 0.8929, 0.6228, 0.0423], ["Ga", 0.9947, 0.2502, 0.0027], ["In", 0.2403, 0.0075, 0.0033], ["Ga", 0.0205, 0.7258, 0.9976], ["In", 0.2327, 0.5116, 0.0095], ["Ga", 0.5178, 0.1996, 0.9932], ["In", 0.7416, 0.9786, 0.9878], ["Ga", 0.505, 0.7595, 0.0085], ["In", 0.7279, 0.5214, 0.0069], ["O", 0.0627, 0.3055, 0.8348], ["O", 0.2981, 0.5266, 0.9079], ["Ti", 0.6147, 0.0058, 0.9107], ["O", 0.8006, 0.0358, 0.931], ["Ti", 0.946, 0.7585, 0.9049], ["O", 0.7535, 0.8636, 0.5549], ["O", 0.5373, 0.0341, 0.5086], ["O", 0.9519, 0.8892, 0.8762], ["O", 0.2162, 0.8417, 0.6814], ["O", 0.2855, 0.3969, 0.8206], ["O", 0.0361, 0.0994, 0.9067], ["O", 0.257, 0.4754, 0.6105], ["Ti", 0.0957, 0.1275, 0.741], ["O", 0.3265, 0.3383, 0.6876], ["O", 0.9991, 0.8737, 0.6815], ["O", 0.6574, 0.2308, 0.6354], ["O", 0.4557, 0.3402, 0.6121], ["O", 0.9081, 0.4159, 0.7254], ["Ti", 0.4259, 0.6604, 0.5264], ["O", 0.4739, 0.3883, 0.8867], ["Ti", 0.0197, 0.5808, 0.741], ["O", 0.4926, 0.5914, 0.6777], ["Ti", 0.3076, 0.8421, 0.5757], ["O", 0.6395, 0.7371, 0.6264], ["O", 0.0613, 0.6512, 0.8929], ["O", 0.7477, 0.54, 0.671], ["Ti", 0.8131, 0.3237, 0.5189], ["Ge", 0.854, 0.2959, 0.7528], ["O", 0.5334, 0.369, 0.7001], ["O", 0.8729, 0.3973, 0.8853], ["Ti", 0.4488, 0.5977, 0.8884], ["Ti", 0.8934, 0.9377, 0.5602], ["O", 0.7616, 0.4712, 0.5141], ["O", 0.7136, 0.2633, 0.7362], ["O", 0.9685, 0.3151, 0.5077], ["O", 0.1278, 0.8355, 0.4679], ["O", 0.7937, 0.7103, 0.8891], ["Ge", 0.1991, 0.2774, 0.6685], ["O", 0.6162, 0.5589, 0.4443], ["Ge", 0.1091, 0.8496, 0.7187], ["O", 0.5406, 0.576, 0.9311], ["O", 0.4463, 0.8609, 0.5411], ["O", 0.1104, 0.1149, 0.528], ["Ge", 0.5675, 0.2851, 0.9093], ["O", 0.1396, 0.6306, 0.9735], ["Ti", 0.1054, 0.8577, 0.641], ["O", 0.4674, 0.9523, 0.9037], ["O", 0.8259, 0.6457, 0.582], ["Ti", 0.6361, 0.6556, 0.6726], ["O", 0.4881, 0.2688, 0.4933], ["O", 0.1179, 0.9705, 0.7502], ["O", 0.8816, 0.6322, 0.7602], ["Ti", 0.1408, 0.9848, 0.4971], ["Ge", 0.8825, 0.4712, 0.6774], ["O", 0.2128, 0.8961, 0.5392], ["Ti", 0.4207, 0.4574, 0.8016], ["O", 0.0074, 0.5209, 0.6022], ["O", 0.917, 0.3505, 0.969], ["O", 0.8264, 0.6898, 0.4679], ["Ti", 0.7247, 0.6576, 0.7626], ["Ti", 0.1514, 0.5429, 0.6432], ["O", 0.2119, 0.2978, 0.4787], ["O", 0.5986, 0.0809, 0.9675], ["O", 0.9322, 0.7844, 0.957], ["Ti", 0.3447, 0.8766, 0.9285], ["O", 0.0946, 0.0733, 0.4466], ["O", 0.2072, 0.9699, 0.6158], ["O", 0.7, 0.9372, 0.8668], ["O", 0.6028, 0.1534, 0.887], ["O", 0.2791, 0.3256, 0.5442], ["O", 0.0643, 0.6337, 0.4456], ["Ge", 0.6064, 0.3708, 0.7455], ["O", 0.6333, 0.673, 0.9897], ["O", 0.7007, 0.7432, 0.808], ["Ti", 0.1954, 0.6674, 0.9208], ["O", 0.2969, 0.3881, 0.973], ["Ti", 0.7293, 0.1693, 0.5897], ["Ti", 0.409, 0.9094, 0.4867], ["Ge", 0.8232, 0.4044, 0.933], ["Ge", 0.3124, 0.3411, 0.5931], ["Ge", 0.6925, 0.7875, 0.8564], ["O", 0.1199, 0.1612, 0.9813], ["O", 0.7381, 0.2527, 0.4744], ["O", 0.3813, 0.4156, 0.4399], ["Ge", 0.6041, 0.1682, 0.4895], ["O", 0.4597, 0.2617, 0.9468], ["O", 0.3285, 0.6865, 0.5684], ["O", 0.1006, 0.718, 0.7445], ["O", 0.4189, 0.928, 0.6082], ["O", 0.2946, 0.0134, 0.4782], ["O", 0.2682, 0.0323, 0.9421], ["O", 0.3507, 0.7312, 0.9004], ["Ge", 0.3361, 0.0663, 0.6199], ["O", 0.9127, 0.8757, 0.4382], ["O", 0.6133, 0.1185, 0.4378], ["O", 0.8542, 0.4496, 0.4363], ["O", 0.2456, 0.568, 0.6851], ["O", 0.0719, 0.3016, 0.5789], ["O", 0.8409, 0.3493, 0.8003], ["O", 0.1816, 0.8231, 0.9304], ["Ge", 0.161, 0.1419, 0.9314], ["Ti", 0.6642, 0.6871, 0.9338], ["O", 0.4659, 0.5707, 0.835], ["Ti", 0.8978, 0.0365, 0.8899], ["O", 0.8838, 0.3521, 0.6456], ["O", 0.6329, 0.0412, 0.5916], ["O", 0.8615, 0.1483, 0.8528], ["Ti", 0.1155, 0.269, 0.5265], ["O", 0.8642, 0.0799, 0.5827], ["O", 0.359, 0.7437, 0.4827], ["Ti", 0.9818, 0.6778, 0.5804], ["O", 0.1232, 0.7037, 0.6205], ["O", 0.0988, 0.4726, 0.7709], ["O", 0.9737, 0.9196, 0.5131], ["O", 0.6606, 0.5122, 0.757], ["O", 0.1388, 0.1537, 0.6906], ["Ti", 0.9079, 0.2968, 0.8453], ["O", 0.522, 0.3386, 0.7867], ["O", 0.9761, 0.8465, 0.5956], ["O", 0.6754, 0.7318, 0.7187], ["O", 0.0057, 0.6897, 0.5292], ["O", 0.429, 0.1259, 0.6569], ["O", 0.3921, 0.1184, 0.5734], ["O", 0.4782, 0.8982, 0.4412], ["O", 0.2454, 0.2186, 0.6215], ["O", 0.1823, 0.2317, 0.7682], ["O", 0.7858, 0.5498, 0.9477], ["O", 0.4002, 0.5111, 0.5138], ["O", 0.688, 0.3308, 0.9374], ["Ti", 0.3654, 0.3681, 0.4902], ["Ti", 0.758, 0.5422, 0.4664], ["O", 0.6822, 0.2043, 0.5382], ["O", 0.9965, 0.5775, 0.684], ["O", 0.9447, 0.174, 0.7486], ["Ge", 0.1559, 0.3553, 0.7982], ["Ti", 0.5059, 0.0082, 0.5639], ["O", 0.6602, 0.8504, 0.9435], ["Ti", 0.5152, 0.2636, 0.6547], ["Ti", 0.6907, 0.727, 0.5757], ["Ge", 0.9554, 0.3732, 0.6003], ["O", 0.5769, 0.7227, 0.8827], ["O", 0.1, 0.3884, 0.6597], ["O", 0.5834, 0.6653, 0.5421], ["O", 0.3883, 0.515, 0.7526], ["Ti", 0.3323, 0.3685, 0.924], ["O", 0.3946, 0.8408, 0.9772], ["O", 0.2258, 0.2588, 0.9071], ["Ti", 0.3821, 0.4944, 0.7002], ["Ti", 0.9848, 0.7669, 0.4795], ["O", 0.829, 0.3223, 0.5746]]}, "definitions": "The barrier for holes is the channel's valence edge less the insulator's, and that for electrons is the insulator's conduction edge less the channel's. By our own rule, the glass's valence edge passes over one filled level for every 20 anions, which in oxides usually puts it 0.2 to 0.7 eV under the highest, and with nitrogen can put it further. Its conduction edge passes over up to as many empty levels that are spread over fewer than ten atoms.", "run_times": ["r²SCAN and HSE06 on the channel's crystal in our DFT code (8 atoms): 85 s on 16 vCPUs (Intel Xeon).", "melt, quench and vibrations of the glass with PET-MAD, 6 runs (108 atoms): 2,069 to 2,757 s each on 4 vCPUs (AMD EPYC).", "r²SCAN relaxation of the glass in our DFT code, 6 runs (108 atoms): 284 to 808 s each on 16 vCPUs (AMD EPYC, Intel Xeon).", "levels of the glass in our DFT code, once with HSE06 and twice with dielectric-dependent PBE0, 6 runs (108 atoms): 368 to 1,168 s each on 16 vCPUs (AMD EPYC, Intel Xeon).", "melt and quench of the insulator on the channel with PET-MAD, 10 runs (238 atoms): 1,126 to 1,318 s each on 16 vCPUs (AMD EPYC).", "r²SCAN relaxation of the stack in our DFT code, 10 runs (238 atoms): 188 to 605 s each on 16 vCPUs (AMD EPYC, Intel Xeon)."]}